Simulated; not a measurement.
{"formula": "LiY6In5", "space_group": "Cmmm", "property": "electric field gradients and quadrupole couplings", "method": {"name": "r²SCAN", "program": "dft", "known_error": "In our tests on 74 crystals, 83 quadrupole couplings of various elements lay typically 10% from the measured ones, and within 25% four times in five, though small ones can be far off."}, "notes": ["The gradients are for atoms at rest. Vzz is the tensor's principal value of largest size. A coupling is the size of eQVzz/h, for the isotope's tabulated quadrupole moment Q (Stone, IAEA, INDC(NDS)-0833, 2021). A site's number counts its element's sites in the structure's order.", "Spin–orbit coupling is left out, which can move the gradients at and beside In. In our tests it moved some heavy elements' by next to nothing, and Bi's in Bi₂Se₃ by over half."], "caution": "Some of these results are doubtful; see the notes after them.", "values": {"sites": {"Li": {"Vzz_1e21_V_per_m2": 0.02}, "Y1": {"Vzz_1e21_V_per_m2": 1.28, "asymmetry": 0.23}, "Y2": {"Vzz_1e21_V_per_m2": -0.69, "asymmetry": 0.71}, "In1": {"Vzz_1e21_V_per_m2": -8.29, "asymmetry": 0.4, "Vzz_axis": "along c", "isotope": "115In", "quadrupole_coupling_size_MHz": 155, "highest_NQR_line_MHz": 25.5}, "In2": {"Vzz_1e21_V_per_m2": 7.57, "asymmetry": 0.39, "Vzz_axis": "along c", "isotope": "115In", "quadrupole_coupling_size_MHz": 141, "highest_NQR_line_MHz": 23.3}, "In3": {"Vzz_1e21_V_per_m2": -1.34, "asymmetry": 0.45, "Vzz_axis": "along c", "isotope": "115In", "quadrupole_coupling_size_MHz": 25.0, "highest_NQR_line_MHz": 4.1}}}, "structure": {"cell": {"a": 5.305, "b": 15.983, "c": 7.445}, "sites": [["Li", "2a", 0, 0, 0], ["Y", "4l", 0, 0.5, 0.2533], ["Y", "8n", 0, 0.1682, 0.2467], ["In", "2d", 0, 0, 0.5], ["In", "4i", 0, 0.3428, 0], ["In", "4j", 0, 0.3337, 0.5]], "relaxed_in": "r²SCAN", "starting_structure": "a calculated one from the Alexandria database"}, "ground_state": {"method": "r²SCAN", "program": "dft", "energy_above_hull_meV_per_atom": 15, "magnetic_order": "none"}, "notes_on_the_results": {"notes": ["By Löwdin's projections, In1's p orbital along the axis of Vzz holds 1.01 electrons, and the two across it 0.78 each on average; In2's p orbital along the axis of Vzz holds 0.76 electrons, and the two across it 0.92 each on average; In3's p orbital along the axis of Vzz holds 0.80 electrons, and the two across it 0.79 each on average. These counts move charge from anions to cations, so they compare only between sites with like neighbours, and to about 0.03 electron. In our tests such counts followed large changes of a gradient, but not always those of about 10%.", "At Li, Y1 and Y2, a coarser mesh of k-points may change the gradient by up to a quarter, or by 0.04 × 10²¹ V/m² where it is small.", "At Li the asymmetry comes out as 0.66, and 7Li's coupling and highest NQR line as 0.017 and 0.009 MHz. Only Vzz is given as a value, and it shows only that the gradient is near zero, since in a metal so small a one may be mostly the k-mesh's noise."]}, "run_times": {"this_property": ["r²SCAN single point with electric field gradients, 2 runs (12 atoms): 9 s (320 k-points) and 23 s (576 k-points) on 16 vCPUs (Intel Xeon).", "r²SCAN single point (12 atoms, 320 k-points): 12 s on 16 vCPUs (Intel Xeon).", "Together these used 12 vCPU-minutes."]}}